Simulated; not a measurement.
{"pair": "He–Ne", "atomic_numbers": [2, 10], "series": ["Short-range repulsion between He and another atom", "Short-range repulsion between Ne and another atom"], "about": "The energy of two neutral atoms as they're pushed together, over that of the separate atoms in the same method. It sets how an ion scatters and slows in plasma etching, sputtering and implantation. Each value is that of the lowest electronic state found with the nuclei at rest. A real collision can be too fast to stay in that state, and can eject electrons, and in a solid the neighbours change the last few eV.", "method": "All-electron calculations in PySCF, spin-unrestricted, with scalar relativity (spin-free X2C), Gaussian nuclei, density fitting and no spin–orbit coupling. The basis is Dyall's uncontracted all-electron triple-zeta one, to which we added even-tempered diffuse functions, and d and f functions in its gaps. It has no counterpoise correction. Of the functionals, r²SCAN is the main one, and only ωB97M-V has a term for dispersion.", "search": "At each distance r²SCAN searched the spins and the numbers of filled σ, π, δ and φ orbitals, in the like double-zeta basis, with real orbitals and the symmetry C2v. It moved one electron at a time, tried the neighbouring distances' configurations and orbitals, and tried opposite spins on the two atoms. The other methods ranked up to twelve of its configurations within 2 eV of its lowest, in that basis. Its own lowest few and each of theirs were then run in the triple-zeta basis, where each method gives its lowest. They all start from r²SCAN's orbitals, so they can miss a state that it puts higher or lacks, as where Hartree–Fock would part the two spins further, or slide into another of the same symmetry. No solution's stability was tested, so one may be a saddle point, and too high. For each free atom, up to eight within 2 eV were run in every method. A d-block atom was also run from every high-spin filling of its s and d orbitals, and of their hybrids. Under about 100 eV, Hartree–Fock then made a like search of its own for the pair, and gives the lower of its two results. MP2 and CCSD(T) weren't run on that search's states.", "correlated_methods": "CCSD(T) is unrestricted MP2 in the triple-zeta basis, plus the difference between CCSD(T) and MP2 in the double-zeta one, without its highest empty orbitals. For the pair it's the lowest over the configurations that are lowest in r²SCAN, ωB97M-V or MP2. A run with an amplitude over 0.6 has broken down, and isn't counted, for the pair or for an atom. CCSD(T) also needs the same Hartree–Fock determinant in both bases. So under 100 eV it isn't given where a jump in the difference between their MP2 correlation energies suggests otherwise, as at about 0.2% of points. MP2 and CCSD(T) correlate all 12 electrons.", "formulas": "ZBL, Kr–C and Molière aren't calculations of this pair. They're the general screened Coulomb formulas that simulators of sputtering and implantation use, with the last two on Firsov's screening length, as in SDTrimSP's manual (Mutzke et al., report IPP 2019-02).", "numerical_checks": "A sample of 89 pairs was searched again, about twice as widely. Atoms with open d shells are the hardest to search, and there is one such atom in 39 of those pairs, and two in 14. Of the sample's 1845 distances, the second search was over 0.05 eV lower at 5 (at worst by 0.08 eV, for Mg–La at 2.2 Å, or 4% of its energy of 2.11 eV), and the first at 4 (at worst by 0.12 eV, for Br–Zr at 2 Å, or 7.1% of its energy of -1.67 eV). At 24 test geometries of 12 pairs, a much finer grid, exact integrals on the same density, and dropping fewer nearly dependent functions each moved r²SCAN's repulsion by at most 0.004 eV, and at most 0.7%.", "lab_check": "Pairs of noble gases missed our check against 26 curves of 14 pairs, which were fitted to the scattering of fast beams between 1954 and 1974, and mostly come from one review (Leonas, Sov. Phys. Usp. 15, 266 (1973)). At the middles of those curves, from 0.4 to 78 eV, r²SCAN's closest approach is off by a mean 5.4% (the mark was 5%, the signed mean is +3.7% and the worst 13%), CCSD(T)'s by 5.4% and the ZBL formula's by 9.7%. In its changes between pairs, of a mean 0.61 Å, r²SCAN is off by 21% (the mark was a third), with the right sign in 219 of the 222 over 0.1 Å.", "free_atoms_in_r²SCAN": {"He": {"spin": 0, "highest_filled_level_eV": -16.54}, "Ne": {"spin": 0, "highest_filled_level_eV": -13.97}}, "energies_eV": [{"distance_Å": 0.05, "r²SCAN": 4238.1, "LDA": 4239.1, "PBE0": 4238.1, "ωB97M-V": 4237.9, "Hartree–Fock": 4238.1, "MP2": 4238.3, "CCSD(T)": 4238.2, "ZBL": 4172.1, "Kr–C": 4374.6, "Molière": 4169.9}, {"distance_Å": 0.07, "r²SCAN": 2733.0, "LDA": 2733.2, "PBE0": 2733.0, "ωB97M-V": 2733.2, "Hartree–Fock": 2733.2, "MP2": 2733.3, "CCSD(T)": 2733.2, "ZBL": 2665.9, "Kr–C": 2826.2, "Molière": 2687.8}, {"distance_Å": 0.1, "r²SCAN": 1661.2, "LDA": 1660.7, "PBE0": 1661.3, "ωB97M-V": 1661.7, "Hartree–Fock": 1661.7, "MP2": 1661.8, "CCSD(T)": 1661.6, "ZBL": 1600.0, "Kr–C": 1717.4, "Molière": 1635.2}, {"distance_Å": 0.125, "r²SCAN": 1185.3, "LDA": 1184.7, "PBE0": 1185.4, "ωB97M-V": 1185.9, "Hartree–Fock": 1185.8, "MP2": 1185.9, "CCSD(T)": 1185.8, "ZBL": 1136.6, "Kr–C": 1230.5, "Molière": 1173.8}, {"distance_Å": 0.15, "r²SCAN": 880.1, "LDA": 879.4, "PBE0": 880.1, "ωB97M-V": 880.5, "Hartree–Fock": 880.3, "MP2": 880.6, "CCSD(T)": 880.4, "ZBL": 846.5, "Kr–C": 923.9, "Molière": 882.8}, {"distance_Å": 0.2, "r²SCAN": 521.2, "LDA": 520.5, "PBE0": 521.1, "ωB97M-V": 521.3, "Hartree–Fock": 521.0, "MP2": 521.4, "CCSD(T)": 521.3, "ZBL": 514.5, "Kr–C": 571.3, "Molière": 547.2}, {"distance_Å": 0.25, "r²SCAN": 328.9, "LDA": 328.3, "PBE0": 328.7, "ωB97M-V": 328.8, "Hartree–Fock": 328.4, "MP2": 329.0, "CCSD(T)": 328.8, "ZBL": 338.2, "Kr–C": 383.1, "Molière": 367.8}, {"distance_Å": 0.3, "r²SCAN": 218.0, "LDA": 217.2, "PBE0": 217.6, "ωB97M-V": 217.7, "Hartree–Fock": 217.3, "MP2": 217.9, "CCSD(T)": 217.7, "ZBL": 234.0, "Kr–C": 270.9, "Molière": 261.4}, {"distance_Å": 0.35, "r²SCAN": 150.9, "LDA": 150.0, "PBE0": 150.5, "ωB97M-V": 150.6, "Hartree–Fock": 150.2, "MP2": 150.8, "CCSD(T)": 150.6, "ZBL": 168.0, "Kr–C": 199.0, "Molière": 193.5}, {"distance_Å": 0.4, "r²SCAN": 109.0, "LDA": 107.9, "PBE0": 108.5, "ωB97M-V": 108.6, "Hartree–Fock": 108.4, "MP2": 108.9, "CCSD(T)": 108.7, "ZBL": 124.0, "Kr–C": 150.3, "Molière": 147.9}, {"distance_Å": 0.45, "r²SCAN": 82.14, "LDA": 80.9, "PBE0": 81.64, "ωB97M-V": 81.75, "Hartree–Fock": 81.62, "MP2": 82.05, "CCSD(T)": 81.87, "ZBL": 93.67, "Kr–C": 116.1, "Molière": 115.9}, {"distance_Å": 0.5, "r²SCAN": 64.49, "LDA": 63.11, "PBE0": 63.99, "ωB97M-V": 64.11, "Hartree–Fock": 64.18, "MP2": 64.47, "CCSD(T)": 64.3, "ZBL": 72.08, "Kr–C": 91.15, "Molière": 92.69}, {"distance_Å": 0.6, "r²SCAN": 43.91, "LDA": 42.35, "PBE0": 43.56, "ωB97M-V": 43.66, "Hartree–Fock": 44.43, "MP2": 44.23, "CCSD(T)": 44.07, "ZBL": 44.67, "Kr–C": 58.55, "Molière": 62.08}, {"distance_Å": 0.7, "r²SCAN": 31.59, "LDA": 30.11, "PBE0": 31.43, "ωB97M-V": 31.51, "Hartree–Fock": 32.93, "MP2": 32.09, "CCSD(T)": 32.03, "ZBL": 29.04, "Kr–C": 39.21, "Molière": 43.47}, {"distance_Å": 0.8, "r²SCAN": 22.38, "LDA": 21.16, "PBE0": 22.28, "ωB97M-V": 22.35, "Hartree–Fock": 23.66, "MP2": 22.77, "CCSD(T)": 22.78, "ZBL": 19.58, "Kr–C": 27.1, "Molière": 31.4}, {"distance_Å": 0.9, "r²SCAN": 15.38, "LDA": 14.44, "PBE0": 15.28, "ωB97M-V": 15.34, "Hartree–Fock": 16.2, "MP2": 15.59, "CCSD(T)": 15.6, "ZBL": 13.59, "Kr–C": 19.23, "Molière": 23.18}, {"distance_Å": 1.0, "r²SCAN": 10.33, "LDA": 9.617, "PBE0": 10.23, "ωB97M-V": 10.29, "Hartree–Fock": 10.82, "MP2": 10.42, "CCSD(T)": 10.42, "ZBL": 9.647, "Kr–C": 13.94, "Molière": 17.39}, {"distance_Å": 1.1, "r²SCAN": 6.848, "LDA": 6.292, "PBE0": 6.763, "ωB97M-V": 6.81, "Hartree–Fock": 7.151, "MP2": 6.872, "CCSD(T)": 6.872, "ZBL": 6.98, "Kr–C": 10.28, "Molière": 13.21}, {"distance_Å": 1.2, "r²SCAN": 4.502, "LDA": 4.062, "PBE0": 4.434, "ωB97M-V": 4.469, "Hartree–Fock": 4.695, "MP2": 4.499, "CCSD(T)": 4.497, "ZBL": 5.13, "Kr–C": 7.706, "Molière": 10.13}, {"distance_Å": 1.3, "r²SCAN": 2.944, "LDA": 2.59, "PBE0": 2.891, "ωB97M-V": 2.915, "Hartree–Fock": 3.07, "MP2": 2.93, "CCSD(T)": 2.927, "ZBL": 3.82, "Kr–C": 5.851, "Molière": 7.828}, {"distance_Å": 1.4, "r²SCAN": 1.916, "LDA": 1.629, "PBE0": 1.876, "ωB97M-V": 1.891, "Hartree–Fock": 2.002, "MP2": 1.899, "CCSD(T)": 1.896, "ZBL": 2.878, "Kr–C": 4.492, "Molière": 6.089}, {"distance_Å": 1.5, "r²SCAN": 1.242, "LDA": 1.009, "PBE0": 1.211, "ωB97M-V": 1.22, "Hartree–Fock": 1.301, "MP2": 1.226, "CCSD(T)": 1.222, "ZBL": 2.19, "Kr–C": 3.483, "Molière": 4.762}, {"distance_Å": 1.6, "r²SCAN": 0.801, "LDA": 0.612, "PBE0": 0.778, "ωB97M-V": 0.782, "Hartree–Fock": 0.844, "MP2": 0.788, "CCSD(T)": 0.784, "ZBL": 1.682, "Kr–C": 2.723, "Molière": 3.741}, {"distance_Å": 1.8, "r²SCAN": 0.329, "LDA": 0.204, "PBE0": 0.314, "ωB97M-V": 0.315, "Hartree–Fock": 0.352, "MP2": 0.32, "CCSD(T)": 0.317, "ZBL": 1.017, "Kr–C": 1.698, "Molière": 2.336}, {"distance_Å": 2.0, "r²SCAN": 0.132, "LDA": 0.05, "PBE0": 0.122, "ωB97M-V": 0.122, "Hartree–Fock": 0.146, "MP2": 0.126, "CCSD(T)": 0.123, "ZBL": 0.633, "Kr–C": 1.082, "Molière": 1.477}, {"distance_Å": 2.2, "r²SCAN": 0.051, "LDA": -0.001, "PBE0": 0.043, "ωB97M-V": 0.044, "Hartree–Fock": 0.06, "MP2": 0.047, "CCSD(T)": 0.045, "ZBL": 0.404, "Kr–C": 0.701, "Molière": 0.943}, {"distance_Å": 2.4, "r²SCAN": 0.019, "LDA": -0.014, "PBE0": 0.012, "ωB97M-V": 0.014, "Hartree–Fock": 0.024, "MP2": 0.016, "CCSD(T)": 0.015, "ZBL": 0.264, "Kr–C": 0.459, "Molière": 0.607}], "closest_approach": {"about": "The turning point of a head-on collision with that energy in the centre-of-mass frame, by interpolating each method's energies.", "values": [{"energy_eV": 1, "distance_Å": {"r²SCAN": 1.55, "LDA": 1.502, "PBE0": 1.544, "ωB97M-V": 1.545, "Hartree–Fock": 1.561, "MP2": 1.546, "CCSD(T)": 1.545, "ZBL": 1.807, "Kr–C": 2.036, "Molière": 2.174}, "formulas'_errors_in_%_of_r²SCAN's_distance": {"ZBL": 16.6, "Kr–C": 31.4, "Molière": 40.3}, "of_the_methods_but_Hartree–Fock": {"spread_in_%_of_r²SCAN's_distance": 3.1, "against_ZBL": "all stop the atoms closer together"}}, {"energy_eV": 3, "distance_Å": {"r²SCAN": 1.296, "LDA": 1.268, "PBE0": 1.291, "ωB97M-V": 1.293, "Hartree–Fock": 1.305, "MP2": 1.295, "CCSD(T)": 1.294, "ZBL": 1.385, "Kr–C": 1.56, "Molière": 1.693}, "formulas'_errors_in_%_of_r²SCAN's_distance": {"ZBL": 6.9, "Kr–C": 20.4, "Molière": 30.7}, "of_the_methods_but_Hartree–Fock": {"spread_in_%_of_r²SCAN's_distance": 2.2, "against_ZBL": "all stop the atoms closer together"}}, {"energy_eV": 10, "distance_Å": {"r²SCAN": 1.008, "LDA": 0.991, "PBE0": 1.006, "ωB97M-V": 1.007, "Hartree–Fock": 1.019, "MP2": 1.01, "CCSD(T)": 1.01, "ZBL": 0.989, "Kr–C": 1.109, "Molière": 1.205}, "formulas'_errors_in_%_of_r²SCAN's_distance": {"ZBL": -1.9, "Kr–C": 10.1, "Molière": 19.5}, "of_the_methods_but_Hartree–Fock": {"spread_in_%_of_r²SCAN's_distance": 1.9, "against_ZBL": "all stop the atoms farther apart"}}, {"energy_eV": 30, "distance_Å": {"r²SCAN": 0.715, "LDA": 0.701, "PBE0": 0.714, "ωB97M-V": 0.715, "Hartree–Fock": 0.729, "MP2": 0.72, "CCSD(T)": 0.72, "ZBL": 0.692, "Kr–C": 0.772, "Molière": 0.815}, "formulas'_errors_in_%_of_r²SCAN's_distance": {"ZBL": -3.3, "Kr–C": 7.9, "Molière": 13.9}, "of_the_methods_but_Hartree–Fock": {"spread_in_%_of_r²SCAN's_distance": 2.7, "against_ZBL": "all stop the atoms farther apart"}}, {"energy_eV": 100, "distance_Å": {"r²SCAN": 0.4145, "LDA": 0.4126, "PBE0": 0.4137, "ωB97M-V": 0.4139, "Hartree–Fock": 0.4134, "MP2": 0.4143, "CCSD(T)": 0.414, "ZBL": 0.438, "Kr–C": 0.4804, "Molière": 0.4826}, "formulas'_errors_in_%_of_r²SCAN's_distance": {"ZBL": 5.7, "Kr–C": 15.9, "Molière": 16.4}, "of_the_methods_but_Hartree–Fock": {"spread_in_%_of_r²SCAN's_distance": 0.5, "against_ZBL": "all stop the atoms closer together"}}, {"energy_eV": 300, "distance_Å": {"r²SCAN": 0.2607, "LDA": 0.2605, "PBE0": 0.2606, "ωB97M-V": 0.2607, "Hartree–Fock": 0.2605, "MP2": 0.2607, "CCSD(T)": 0.2607, "ZBL": 0.2656, "Kr–C": 0.2846, "Molière": 0.279}, "formulas'_errors_in_%_of_r²SCAN's_distance": {"ZBL": 1.9, "Kr–C": 9.2, "Molière": 7.0}, "of_the_methods_but_Hartree–Fock": {"spread_in_%_of_r²SCAN's_distance": 0.1, "against_ZBL": "all stop the atoms closer together"}}, {"energy_eV": 1000, "distance_Å": {"r²SCAN": 0.139, "LDA": 0.1389, "PBE0": 0.139, "ωB97M-V": 0.139, "Hartree–Fock": 0.139, "MP2": 0.139, "CCSD(T)": 0.139, "ZBL": 0.1355, "Kr–C": 0.1428, "Molière": 0.1386}, "formulas'_errors_in_%_of_r²SCAN's_distance": {"ZBL": -2.5, "Kr–C": 2.7, "Molière": -0.2}, "of_the_methods_but_Hartree–Fock": {"spread_in_%_of_r²SCAN's_distance": 0.1, "against_ZBL": "all stop the atoms farther apart"}}, {"energy_eV": 3000, "distance_Å": {"r²SCAN": 0.0653, "LDA": 0.0653, "PBE0": 0.0653, "ωB97M-V": 0.0653, "Hartree–Fock": 0.0653, "MP2": 0.0653, "CCSD(T)": 0.0653, "ZBL": 0.0642, "Kr–C": 0.0669, "Molière": 0.0645}, "formulas'_errors_in_%_of_r²SCAN's_distance": {"ZBL": -1.7, "Kr–C": 2.5, "Molière": -1.3}, "of_the_methods_but_Hartree–Fock": {"spread_in_%_of_r²SCAN's_distance": 0.0, "against_ZBL": "all stop the atoms farther apart"}}]}, "momentum_transfer_cross_section": {"about": "The classical scattering integral of 1 − cos θ over the impact area, at that energy in the centre-of-mass frame, by our own quadrature. A calculated curve counts only where it's positive, so the pair's attraction is left out. The nuclear stopping is the energy that the moving atom loses to one at rest, integrated over the impact area, and so is that area times half its loss in a head-on collision. It's for the elements' mean masses, and leaves out electronic stopping.", "values": [{"energy_eV": 100, "area_Å²": {"r²SCAN": 0.804, "LDA": 0.785, "PBE0": 0.799, "ωB97M-V": 0.8, "Hartree–Fock": 0.811, "MP2": 0.807, "CCSD(T)": 0.805, "ZBL": 0.836, "Kr–C": 1.02, "Molière": 1.08}, "formulas'_errors_in_%_of_r²SCAN's_area": {"ZBL": 4.0, "Kr–C": 27.4, "Molière": 34.8}, "nuclear_stopping": {"He on Ne": {"energy_in_the_laboratory_eV": 120, "eV_Å²": {"r²SCAN": 26.6, "ZBL": 27.7}}, "Ne on He": {"energy_in_the_laboratory_eV": 604, "eV_Å²": {"r²SCAN": 134.0, "ZBL": 139.0}}}}, {"energy_eV": 300, "area_Å²": {"r²SCAN": 0.312, "LDA": 0.31, "PBE0": 0.311, "ωB97M-V": 0.311, "Hartree–Fock": 0.311, "MP2": 0.312, "CCSD(T)": 0.311, "ZBL": 0.335, "Kr–C": 0.395, "Molière": 0.39}, "formulas'_errors_in_%_of_r²SCAN's_area": {"ZBL": 7.5, "Kr–C": 26.7, "Molière": 25.1}, "nuclear_stopping": {"He on Ne": {"energy_in_the_laboratory_eV": 360, "eV_Å²": {"r²SCAN": 30.9, "ZBL": 33.3}}, "Ne on He": {"energy_in_the_laboratory_eV": 1812, "eV_Å²": {"r²SCAN": 156.0, "ZBL": 168.0}}}}, {"energy_eV": 1000, "area_Å²": {"r²SCAN": 0.101, "LDA": 0.101, "PBE0": 0.101, "ωB97M-V": 0.101, "Hartree–Fock": 0.101, "MP2": 0.101, "CCSD(T)": 0.101, "ZBL": 0.1, "Kr–C": 0.114, "Molière": 0.109}, "formulas'_errors_in_%_of_r²SCAN's_area": {"ZBL": -0.7, "Kr–C": 12.4, "Molière": 7.4}, "nuclear_stopping": {"He on Ne": {"energy_in_the_laboratory_eV": 1198, "eV_Å²": {"r²SCAN": 33.5, "ZBL": 33.3}}, "Ne on He": {"energy_in_the_laboratory_eV": 6042, "eV_Å²": {"r²SCAN": 169.0, "ZBL": 168.0}}}}, {"energy_eV": 3000, "area_Å²": {"r²SCAN": 0.0279, "LDA": 0.0278, "PBE0": 0.0279, "ωB97M-V": 0.0279, "Hartree–Fock": 0.0279, "MP2": 0.0279, "CCSD(T)": 0.0279, "ZBL": 0.0269, "Kr–C": 0.0297, "Molière": 0.0279}, "formulas'_errors_in_%_of_r²SCAN's_area": {"ZBL": -3.6, "Kr–C": 6.7, "Molière": 0.2}, "nuclear_stopping": {"He on Ne": {"energy_in_the_laboratory_eV": 3595, "eV_Å²": {"r²SCAN": 27.7, "ZBL": 26.7}}, "Ne on He": {"energy_in_the_laboratory_eV": 18125, "eV_Å²": {"r²SCAN": 139.0, "ZBL": 134.0}}}}]}, "electronic_states": {"about": "In r²SCAN. The screening is the energy as a share of the bare nuclei's repulsion. The spin is the excess of electrons with one spin over those with the other, or 2S. Where S² is well over S(S + 1), the determinant mixes several spin states, and its spin needn't be the true ground state's. Other methods' spins are given where their lowest configuration's differs. A dipole is positive if the second atom's end is. The next configuration's energy is over the lowest's, and is given only where one that was run lies within 1 eV. It has to differ in its numbers of σ, π, δ or φ electrons, or of doubly filled orbitals.", "values": [{"distance_Å": 0.05, "screening": 0.736, "electrons": "8 σ, 4 π", "spin": 0, "S²": 0.0, "highest_filled_level_eV": -4.65, "dipole_D": 0.28, "starts_tried": 7}, {"distance_Å": 0.07, "screening": 0.664, "electrons": "8 σ, 4 π", "spin": 0, "S²": 0.0, "highest_filled_level_eV": -4.58, "dipole_D": 0.63, "starts_tried": 8}, {"distance_Å": 0.1, "screening": 0.577, "electrons": "8 σ, 4 π", "spin": 0, "S²": 0.0, "highest_filled_level_eV": -4.49, "dipole_D": 1.32, "starts_tried": 8}, {"distance_Å": 0.125, "screening": 0.514, "electrons": "8 σ, 4 π", "spin": 0, "S²": 0.0, "highest_filled_level_eV": -4.43, "dipole_D": 1.95, "starts_tried": 8}, {"distance_Å": 0.15, "screening": 0.458, "electrons": "8 σ, 4 π", "spin": 0, "S²": 0.0, "highest_filled_level_eV": -4.37, "dipole_D": 2.49, "starts_tried": 8}, {"distance_Å": 0.2, "screening": 0.362, "electrons": "8 σ, 4 π", "spin": 0, "S²": 0.0, "highest_filled_level_eV": -4.31, "dipole_D": 3.18, "starts_tried": 8}, {"distance_Å": 0.25, "screening": 0.286, "electrons": "8 σ, 4 π", "spin": 0, "S²": 0.0, "highest_filled_level_eV": -4.3, "dipole_D": 3.43, "starts_tried": 8}, {"distance_Å": 0.3, "screening": 0.227, "electrons": "8 σ, 4 π", "spin": 0, "S²": 0.0, "highest_filled_level_eV": -4.32, "dipole_D": 3.48, "starts_tried": 8}, {"distance_Å": 0.35, "screening": 0.183, "electrons": "8 σ, 4 π", "spin": 0, "S²": 0.0, "highest_filled_level_eV": -4.34, "dipole_D": 3.45, "starts_tried": 8}, {"distance_Å": 0.4, "screening": 0.151, "electrons": "8 σ, 4 π", "spin": 0, "S²": 0.0, "highest_filled_level_eV": -4.35, "dipole_D": 3.4, "starts_tried": 8}, {"distance_Å": 0.45, "screening": 0.128, "electrons": "8 σ, 4 π", "spin": 0, "S²": 0.0, "highest_filled_level_eV": -4.36, "dipole_D": 3.36, "starts_tried": 8}, {"distance_Å": 0.5, "screening": 0.112, "electrons": "8 σ, 4 π", "spin": 0, "S²": 0.0, "highest_filled_level_eV": -4.34, "dipole_D": 3.33, "starts_tried": 8}, {"distance_Å": 0.6, "screening": 0.0915, "electrons": "8 σ, 4 π", "spin": 0, "S²": 0.0, "highest_filled_level_eV": -4.22, "dipole_D": 3.27, "starts_tried": 6}, {"distance_Å": 0.7, "screening": 0.0768, "electrons": "8 σ, 4 π", "spin": 0, "S²": 0.0, "highest_filled_level_eV": -4.03, "dipole_D": 3.01, "starts_tried": 6}, {"distance_Å": 0.8, "screening": 0.0622, "electrons": "8 σ, 4 π", "spin": 0, "S²": 0.0, "highest_filled_level_eV": -4.31, "dipole_D": 2.33, "starts_tried": 5}, {"distance_Å": 0.9, "screening": 0.0481, "electrons": "8 σ, 4 π", "spin": 0, "S²": 0.0, "highest_filled_level_eV": -5.41, "dipole_D": 1.5, "starts_tried": 5}, {"distance_Å": 1.0, "screening": 0.0359, "electrons": "8 σ, 4 π", "spin": 0, "S²": 0.0, "highest_filled_level_eV": -6.96, "dipole_D": 0.91, "starts_tried": 5}, {"distance_Å": 1.1, "screening": 0.0262, "electrons": "8 σ, 4 π", "spin": 0, "S²": 0.0, "highest_filled_level_eV": -8.51, "dipole_D": 0.56, "starts_tried": 5}, {"distance_Å": 1.2, "screening": 0.0188, "electrons": "8 σ, 4 π", "spin": 0, "S²": 0.0, "highest_filled_level_eV": -9.83, "dipole_D": 0.36, "starts_tried": 5}, {"distance_Å": 1.3, "screening": 0.0133, "electrons": "8 σ, 4 π", "spin": 0, "S²": 0.0, "highest_filled_level_eV": -10.89, "dipole_D": 0.23, "starts_tried": 5}, {"distance_Å": 1.4, "screening": 0.00931, "electrons": "8 σ, 4 π", "spin": 0, "S²": 0.0, "highest_filled_level_eV": -11.72, "dipole_D": 0.14, "starts_tried": 5}, {"distance_Å": 1.5, "screening": 0.00647, "electrons": "8 σ, 4 π", "spin": 0, "S²": 0.0, "highest_filled_level_eV": -12.35, "dipole_D": 0.09, "starts_tried": 5}, {"distance_Å": 1.6, "screening": 0.00445, "electrons": "8 σ, 4 π", "spin": 0, "S²": 0.0, "highest_filled_level_eV": -12.82, "dipole_D": 0.06, "starts_tried": 5}, {"distance_Å": 1.8, "screening": 0.00206, "electrons": "8 σ, 4 π", "spin": 0, "S²": 0.0, "highest_filled_level_eV": -13.41, "dipole_D": 0.02, "starts_tried": 5}, {"distance_Å": 2.0, "screening": 0.000916, "electrons": "8 σ, 4 π", "spin": 0, "S²": 0.0, "highest_filled_level_eV": -13.71, "dipole_D": 0.01, "starts_tried": 5}, {"distance_Å": 2.2, "screening": 0.000393, "electrons": "8 σ, 4 π", "spin": 0, "S²": 0.0, "highest_filled_level_eV": -13.85, "dipole_D": 0.0, "starts_tried": 5}, {"distance_Å": 2.4, "screening": 0.000162, "electrons": "8 σ, 4 π", "spin": 0, "S²": 0.0, "highest_filled_level_eV": -13.92, "dipole_D": 0.0, "starts_tried": 5}]}, "convergence_with_the_basis": [{"distance_Å": 0.07, "r²SCAN_eV": {"double_zeta": 2734.8, "triple_zeta": 2733.0, "quadruple_zeta": 2732.8}, "triple_over_quadruple_in_%": 0.0}, {"distance_Å": 0.25, "r²SCAN_eV": {"double_zeta": 331.0, "triple_zeta": 328.9, "quadruple_zeta": 328.4}, "triple_over_quadruple_in_%": 0.1}, {"distance_Å": 0.7, "r²SCAN_eV": {"double_zeta": 31.95, "triple_zeta": 31.59, "quadruple_zeta": 31.55}, "triple_over_quadruple_in_%": 0.1}, {"distance_Å": 1.3, "r²SCAN_eV": {"double_zeta": 2.953, "triple_zeta": 2.944, "quadruple_zeta": 2.943}, "triple_over_quadruple_in_%": 0.0}], "against_VASP": {"about": "How close VASP's PAW files can come. These are other runs than those above: r²SCAN without spin and with Fermi smearing of 0.3 eV, for the pair and its atoms, so that both codes treat spin and occupations alike. The values are free energies. VASP had its PBE-made files, a cubic box of 11 Å and the stated cutoff. Its error is against PySCF with all electrons, and includes those of its frozen cores, its overlapping spheres, its cutoff and its box, and that of PySCF's basis. The box's reached 3.5% in tests with Cs, at 3 eV. VASP's error is given as a percentage only where the all-electron repulsion is over 3 eV. A null is a run that didn't converge or finish, as VASP's may not where its spheres overlap far.", "values": [{"distance_Å": 0.3, "all_electrons_eV": 217.9, "VASP_eV": {"He and Ne at 400 eV": 285.9, "He_GW and Ne_GW at 900 eV": 301.5}, "error_in_%": {"He and Ne at 400 eV": 31.2, "He_GW and Ne_GW at 900 eV": 38.3}}, {"distance_Å": 0.35, "all_electrons_eV": 150.9, "VASP_eV": {"He and Ne at 400 eV": 203.3, "He_GW and Ne_GW at 900 eV": 212.5}, "error_in_%": {"He and Ne at 400 eV": 34.7, "He_GW and Ne_GW at 900 eV": 40.8}}, {"distance_Å": 0.4, "all_electrons_eV": 109.0, "VASP_eV": {"He and Ne at 400 eV": 148.0, "He_GW and Ne_GW at 900 eV": 152.4}, "error_in_%": {"He and Ne at 400 eV": 35.7, "He_GW and Ne_GW at 900 eV": 39.8}}, {"distance_Å": 0.45, "all_electrons_eV": 82.13, "VASP_eV": {"He and Ne at 400 eV": 110.2, "He_GW and Ne_GW at 900 eV": 111.7}, "error_in_%": {"He and Ne at 400 eV": 34.1, "He_GW and Ne_GW at 900 eV": 36.1}}, {"distance_Å": 0.5, "all_electrons_eV": 64.49, "VASP_eV": {"He and Ne at 400 eV": 83.89, "He_GW and Ne_GW at 900 eV": 84.15}, "error_in_%": {"He and Ne at 400 eV": 30.1, "He_GW and Ne_GW at 900 eV": 30.5}}, {"distance_Å": 0.6, "all_electrons_eV": 43.91, "VASP_eV": {"He and Ne at 400 eV": 51.61, "He_GW and Ne_GW at 900 eV": 51.94}, "error_in_%": {"He and Ne at 400 eV": 17.5, "He_GW and Ne_GW at 900 eV": 18.3}}, {"distance_Å": 0.7, "all_electrons_eV": 31.59, "VASP_eV": {"He and Ne at 400 eV": 33.7, "He_GW and Ne_GW at 900 eV": 34.43}, "error_in_%": {"He and Ne at 400 eV": 6.7, "He_GW and Ne_GW at 900 eV": 9.0}}, {"distance_Å": 0.8, "all_electrons_eV": 22.38, "VASP_eV": {"He and Ne at 400 eV": 22.78, "He_GW and Ne_GW at 900 eV": 23.19}, "error_in_%": {"He and Ne at 400 eV": 1.8, "He_GW and Ne_GW at 900 eV": 3.6}}, {"distance_Å": 0.9, "all_electrons_eV": 15.38, "VASP_eV": {"He and Ne at 400 eV": 15.48, "He_GW and Ne_GW at 900 eV": 15.6}, "error_in_%": {"He and Ne at 400 eV": 0.6, "He_GW and Ne_GW at 900 eV": 1.4}}, {"distance_Å": 1.0, "all_electrons_eV": 10.33, "VASP_eV": {"He and Ne at 400 eV": 10.38, "He_GW and Ne_GW at 900 eV": 10.44}, "error_in_%": {"He and Ne at 400 eV": 0.5, "He_GW and Ne_GW at 900 eV": 1.1}}, {"distance_Å": 1.1, "all_electrons_eV": 6.848, "VASP_eV": {"He and Ne at 400 eV": 6.87, "He_GW and Ne_GW at 900 eV": 6.936}, "error_in_%": {"He and Ne at 400 eV": 0.3, "He_GW and Ne_GW at 900 eV": 1.3}}, {"distance_Å": 1.2, "all_electrons_eV": 4.502, "VASP_eV": {"He and Ne at 400 eV": 4.501, "He_GW and Ne_GW at 900 eV": 4.562}, "error_in_%": {"He and Ne at 400 eV": 0.0, "He_GW and Ne_GW at 900 eV": 1.3}}, {"distance_Å": 1.3, "all_electrons_eV": 2.944, "VASP_eV": {"He and Ne at 400 eV": 2.936, "He_GW and Ne_GW at 900 eV": 2.977}}, {"distance_Å": 1.4, "all_electrons_eV": 1.916, "VASP_eV": {"He and Ne at 400 eV": 1.905, "He_GW and Ne_GW at 900 eV": 1.931}}]}, "run_times": ["a free atom's levels in PySCF, in r²SCAN and then Hartree–Fock, to choose its frozen core, 2 runs (1 atoms): 2 s each on 16 vCPUs (AMD EPYC).", "all-electron runs of a free atom in PySCF: a search of its configurations in r²SCAN, and then LDA, PBE0, ωB97M-V, Hartree–Fock, MP2 and CCSD(T), 2 runs (1 atoms): 5 to 6 s each on 16 vCPUs (AMD EPYC).", "all-electron runs of the pair at each distance in PySCF: a search of its configurations in r²SCAN, and then LDA, PBE0, ωB97M-V, Hartree–Fock, MP2 and CCSD(T) (2 atoms): 76 s on 16 vCPUs (AMD EPYC).", "a search of the pair's configurations, in all-electron Hartree–Fock in PySCF (2 atoms): 18 s on 16 vCPUs (AMD EPYC).", "all-electron r²SCAN single points without spin in PySCF, of the pair and its atoms (2 atoms): 11 s on 16 vCPUs (AMD EPYC)."]}